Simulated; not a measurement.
{"step": "iPr-amd* → CH3CH(CH2)NC(CH3)NCH(CH3)CH3* + H*", "abbreviations": {"iPr-amd": "N,N'-diisopropylacetamidinate, C8H17N2"}, "face": "NiSi(010)", "about": "Part of a network of reactions for the thermal atomic layer deposition of NiSi on itself. The slab was cut from the crystal at rev-vdW-DF2's lattice (a = 5.156, b = 3.364, c = 5.600 Å), and is 6.7 Å thick, with its lowest 40% of atoms held and Ni and Si outermost. In rev-vdW-DF2 its surface energy is 16% above that of the lowest face that was tried, (111), at chemical potentials midway between those of the film's equilibria with its two neighbouring solids. In rev-vdW-DF2's tests of this slab with Cl, CO and an adatom, a finer k-mesh than the energies' moved an energy of adsorption by up to 0.01 eV (0.9%), a wider cell (where the site was the same) by 0.05 eV (3.9%), and more held layers by 0.03 eV (2.3%), where the percentages are of those energies' mean size. Large adsorbates in the wide cell also shift the top atoms sideways, by up to 0.5 Å, which those tests don't cover. ", "method": "Plane-wave PAW DFT in our DFT code. rev-vdW-DF2 made the structures and vibrations, from starts that learned potentials proposed, and r²SCAN+rVV10, optB88-vdW and RPBE are single points on those structures. optB88-vdW is close kin to rev-vdW-DF2, so their agreement shows little, and RPBE has no dispersion, so it binds large fragments too weakly. A star marks what is adsorbed. Each fragment is alone in its cell on a clean face, where a film that grows is crowded and rough. Energies are electronic, with no zero-point energy unless they say so. The slab is Ni60Si60, with its lowest 48 atoms held, in a cell of 1.73 nm² by 25 Å, with a dipole correction. Its k-mesh is 2×2 shifted for structures and 3×3 shifted for energies, which are extrapolated from a Gaussian smearing of 0.2 eV. Each energy had a search for lower electronic states. rev-vdW-DF2's also tested for a magnet, and the other methods have spin only where it found one. Wavenumbers are with the slab held still, so by the reduced mass the stretch of a bond to one of its atoms is too low, by up to about half where that atom is much the lighter. Reactants and products are each at their lowest found, and apart, from runs that aren't among those timed here. Atoms count as bonded within 1.22 times the sum of their covalent radii plus 0.1 Å, and hollows of different stacking aren't told apart.", "search": "The learned potential PET-MAD began 18 scans and 40 guesses with the bonds half made, and refined the lowest, which it also tried at 24 other places. Another learned potential climbed from 32 copies of the lowest tops. DFT tried 2 of the lowest paths, and a lower one may exist. Moves between sites and conformers are taken to be faster than the step. One calculator jumped between all these structures, which is the likely cause of any warning on its trajectory's energy.", "known_errors": ["Against 15 barriers of small molecules on Ru, Rh, Ir and NiAl, derived from measurements (three are those of functionals that match molecular beams, one of them RPBE), the mean absolute error was 0.41 eV (46% of the mean size) in rev-vdW-DF2, 0.50 (55%) in r²SCAN+rVV10, 0.35 (39%) in optB88-vdW and 0.16 (18%) in RPBE. On average rev-vdW-DF2 put the 7 from the gas 0.56 eV (77%) too low, the 5 splittings on the surface 0.29 eV (31%) too low and the 3 recombinations 0.28 eV (22%) too high. In rev-vdW-DF2, 29 differences between them of over 0.2 eV (0.87 on average) were 58% off, and 86% had the right sign. So rev-vdW-DF2 missed our pass mark (0.2 eV and 25%, with differences under 50% off and 85% right in sign). RPBE met it. Trends between faces are barely tested. No measured case had a halogen, a precursor or a large ligand, or was on Mo or a silicide.", "A random 162 steps were searched again on PET-MAD alone, about three times as hard and from another seed. In rev-vdW-DF2 its top was over 0.1 eV lower (about 14% of a typical barrier) in 24, and that much higher in 11. Only 10 of the lower ones were converged saddles that lead to the products, and those were at most 0.5 eV lower.", "As a test of the program alone, VASP made r²SCAN+rVV10 single points on the same structures for 1099 steps of smaller fragments without spin. Its barriers differed from our DFT code's by a mean 0.004 eV (0.6% of their mean size), and by at most 0.03."], "outcome": "The top is a saddle that was converged on DFT's forces, with a negative curvature along its mode. DFT relaxations from its two sides gave the structures before and after it. Those could stop at 0.05 eV/Å, so either may be a shelf and no true minimum.", "top_above_the_reactants_eV": {"rev-vdW-DF2": 0.99, "r²SCAN+rVV10": 1.0, "optB88-vdW": 1.09, "RPBE": 1.13, "range": "0.14 eV, 13% of their mean size (0.10 eV without RPBE)"}, "reaction_energy_eV": {"rev-vdW-DF2": -0.49, "r²SCAN+rVV10": -0.66, "optB88-vdW": -0.45, "signs": "agree"}, "rates": {"about": "By transition-state theory, at kT/h over the highest in free energy of the top and the two sides, with no tunnelling, diffusion or count of equivalent paths. Where two fragments meet, a constant is per site, and is to be multiplied by both coverages. The adsorbate's atoms vibrate harmonically on a rigid slab, with imaginary modes and those under 50 cm⁻¹ raised to that, which understates the entropy of what is loosely bound.", "°C": [200, 300, 400], "forward": {"rev-vdW-DF2_zero_point_change_to_the_top_eV": -0.15, "rev-vdW-DF2_prefactor_over_the_top_at_300_°C_per_s": "1.3e+12", "log10_rate_constant_per_s": {"rev-vdW-DF2": [3.1, 4.7, 5.9], "r²SCAN+rVV10": [3.0, 4.6, 5.8], "optB88-vdW": [2.1, 3.8, 5.1], "RPBE": [1.6, 3.5, 4.8], "range": [1.5, 1.2, 1.1], "range_without_RPBE": [1.0, 0.9, 0.8]}}, "backward": {"rev-vdW-DF2_zero_point_change_to_the_top_eV": -0.04, "rev-vdW-DF2_prefactor_over_the_top_at_300_°C_per_s": "7.1e+12", "log10_rate_constant_per_s": {"rev-vdW-DF2": [-2.5, 0.2, 2.1], "r²SCAN+rVV10": [-4.4, -1.4, 0.8], "optB88-vdW": [-3.1, -0.3, 1.7], "RPBE": [-4.1, -1.1, 1.0], "range": [1.9, 1.6, 1.3], "range_without_RPBE": [1.9, 1.6, 1.3]}}}, "in_rev-vdW-DF2": {"apart": {"iPr-amd*": "N to 1 Si (×2)", "CH3CH(CH2)NC(CH3)NCH(CH3)CH3*": "C to 1 Si; N to 1 Si (×2)", "H*": "H to 1 Si"}, "along_the_path": {"before": {"eV_against_the_top_on_the_structures_mesh": -0.76, "parting_C20–H21_Å": 1.12, "bonded": "N to 1 Si (×2)"}, "top": {"eV_against_the_top_on_the_structures_mesh": 0.0, "parting_C20–H21_Å": 1.67, "bonded": "N to 1 Si (×2); C to 1 Ni; H to 1 Ni"}, "after": {"eV_against_the_top_on_the_structures_mesh": -0.3, "parting_C20–H21_Å": 2.45, "bonded": "N to 1 Si (×2); C to 1 Ni; H to 2 Ni"}}, "at_the_top": {"bonds_to_the_slab_Å": {"N6–Si(s)": [1.85], "N17–Si(s)": [1.86], "C20–Ni(s)": [2.07], "H21–Ni(s)": [1.52]}, "own_bonds_Å": {"C1–C5": 1.51, "C5–N6": 1.35, "N6–C7": 1.51, "C7–C9": 1.53, "C7–C13": 1.53, "C5–N17": 1.35, "N17–C18": 1.5, "C18–C20": 1.53, "C18–C24": 1.53}, "bader_charge_e": -1.07, "bader_charges_e": {"C1": 0.02, "C5": 1.0, "N6": -1.37, "C7": 0.29, "C9": 0.02, "C13": 0.02, "N17": -1.36, "C18": 0.32, "C20": -0.15, "C24": 0.01}, "work_function_eV": {"clean": 5.02, "with_it": 3.83}, "d_band_centre_of_the_bonded_atoms_when_clean_eV": -1.77, "largest_move_of_a_slab_atom_Å": 0.33, "wavenumbers_cm-1": "893i 46 59 91 109 126 148 162 170 193 201 218 237 251 294 314 337 369 406 430 439 480 512 516 578 604 691 739 793 847 878 901 913 931 968 981 1005 1022 1033 1104 1110 1113 1148 1153 1196 1272 1282 1310 1329 1348 1350 1356 1371 1388 1397 1412 1418 1422 1425 1433 1442 1448 1464 1479 1788 2849 2907 2929 2938 2942 2958 2962 2979 2985 2995 3007 3010 3018 3026 3029 3143", "structure_Å": "C1 0.00 0.00 3.98; H2 -0.65 0.75 4.46; H3 -0.32 -0.99 4.31; H4 1.01 0.15 4.33; C5 -0.07 0.10 2.47; N6 1.00 0.56 1.80; C7 2.11 1.32 2.48; H8 2.63 1.78 1.61; C9 1.63 2.50 3.33; H10 2.45 3.23 3.41; H11 1.34 2.22 4.35; H12 0.78 3.02 2.85; C13 3.17 0.45 3.15; H14 2.87 0.06 4.13; H15 3.44 -0.40 2.51; H16 4.07 1.06 3.31; N17 -1.22 -0.29 1.87; C18 -2.34 -0.80 2.74; H19 -2.24 -0.29 3.71; C20 -3.71 -0.39 2.22; H21 -4.56 -1.36 1.16; H22 -3.87 0.70 2.30; H23 -4.45 -0.86 2.89; C24 -2.25 -2.30 2.98; H25 -2.88 -2.58 3.83; H26 -1.22 -2.65 3.17; H27 -2.62 -2.86 2.10; Si(s) 1.49 0.14 0.06; Si(s) -1.74 -0.13 0.10; Ni(s) -4.02 -0.34 0.17"}}, "notes": ["Whatever has over nine atoms other than H is in a wider cell than the rest. Each energy is taken against its own cell's clean slab."], "run_times": ["a search for a fragment's poses with the learned potential PET-MAD (147 atoms): 1,797 s on 16 vCPUs (Intel Xeon).", "a search for a step's saddles with the learned potential PET-MAD (147 atoms): 1,889 s on 16 vCPUs (AMD EPYC).", "rev-vdW-DF2 search for a saddle and its ends in our DFT code, with the learned potential PET-MAD choosing the steps (147 atoms): 1,089 s on 16 vCPUs (AMD EPYC).", "rev-vdW-DF2 relaxation of a slab in our DFT code (120 atoms): 128 s on 16 vCPUs (Intel Xeon).", "rev-vdW-DF2 single point on a slab in our DFT code, with a search for lower electronic states, 2 runs (120 atoms): 95 to 746 s each on 16 vCPUs (Intel Xeon).", "r²SCAN+rVV10 single point on a slab in our DFT code, with a search for lower electronic states, 2 runs (120 to 147 atoms): 315 to 472 s each on 16 vCPUs (AMD EPYC, Intel Xeon).", "optB88-vdW single point on a slab in our DFT code, with a search for lower electronic states, 2 runs (120 to 147 atoms): 124 to 128 s each on 16 vCPUs (AMD EPYC).", "RPBE single point on a slab in our DFT code, with a search for lower electronic states, 2 runs (120 to 147 atoms): 82 to 119 s each on 16 vCPUs (AMD EPYC, Intel Xeon).", "searches for saddles and their ends with a learned potential, and not DFT (147 atoms): 36 s on one shared H100.", "a run of our DFT code that needed more memory (147 atoms): 736 s on 16 vCPUs (AMD EPYC).", "rev-vdW-DF2 single point on a slab in our DFT code, with a search for lower electronic states (147 atoms): 369 s on 32 vCPUs (AMD EPYC).", "rev-vdW-DF2 force constants of an adsorbate by finite differences in our DFT code, 5 runs (147 atoms): 1,150 to 2,043 s each on 16 vCPUs (AMD EPYC, Intel Xeon)."]}